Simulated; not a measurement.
{"formula": "NiPt6Zn", "space_group": "P4/mmm", "property": "altermagnetism and spin splitting", "method": {"name": "r²SCAN", "program": "dft", "known_error": "Its classing of a given order agreed with a second analysis for all 137 antiferromagnets in our tests, so it is as sure as the calculated order and structure."}, "notes": ["In the calculated order, spins are opposed in all of the Ni–Ni pairs at 3.88 Å and in none at 5.49 Å. The real crystal's pattern can be another.", "The values leave out spin–orbit coupling.", "The remaining notes are on the crystal's structure and ground state.", "r²SCAN can give a metal moments that are too large, or that the real one lacks, and can choose the wrong order."], "values": {"is_altermagnet": false, "largest_spin_moment_within_a_sphere_μB": 1.06}, "structure": {"cell": {"a": 3.88, "c": 7.726}, "sites": [["Ni", "1a", 0, 0, 0], ["Pt", "1c", 0.5, 0.5, 0], ["Pt", "1d", 0.5, 0.5, 0.5], ["Pt", "4i", 0, 0.5, 0.2465], ["Zn", "1b", 0, 0, 0.5]], "relaxed_in": "r²SCAN", "starting_structure": "a calculated one from the Alexandria database"}, "ground_state": {"method": "r²SCAN", "program": "dft", "energy_above_hull_meV_per_atom": 12, "magnetic_order": "antiferromagnetic"}, "notes_on_the_results": {"notes": ["It isn't an altermagnet, since a translation takes one spin's atoms to the other's, which makes the two spins' bands the same at every k-point. None of the orders that were searched is one."]}}